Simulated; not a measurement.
{"series": "O₂ molecules in amorphous In–Ga oxide (In:Ga = 1:5)", "what_changes": "the site", "about": "These values are gathered from the members' own records, and the series may have further members that aren't given here. A pair of members is compared in the methods that have both. The methods disagree on it if two put it in opposite orders, each by more than any stated margin, and it's otherwise too close to tell if one is within that margin. Signs are counted likewise. A percentage is null where the mean size is within the margin. Agreement between methods doesn't show that they're right.", "quantities": [{"quantity": "the barrier of the lowest hop found at charge 0 (O₂ moves to another place), in eV", "methods_and_checks": ["Plane-wave PAW DFT in our DFT code, in periodic amorphous cells of about 72 metal atoms that a learned potential quenched and r²SCAN relaxed. r²SCAN found the structures, and the hybrids are single points there. DD-PBE0 has 1/ε∞ of exact exchange, and HISS is a double range-separated hybrid. Each site is an O that was chosen beside its cell's widest void. \"HSE06, relaxed\" is no single point, but has each structure converged again in HSE06. At each charge DFT relaxed starting structures about the site. Where a first round of those gave a form of the wanted sort, with an even number of electrons, a learned potential proposed more. The lowest form of that sort was taken, which needn't be the lowest in the cell. Where hops were searched, it then settled, step by step, into any lower minimum that it reaches with its charge kept, either over less than 0.2 eV or, if that minimum is no hop away, by a way no higher than its lowest hop. The film wasn't annealed about it. The two added O stay bonded: as a molecule at 0, a superoxide at −1 and a peroxide at −2. Unlike other even forms, the molecule was relaxed with spin, as a triplet, and has to keep at least 1.4 of its spin of 2 on its own atoms. Two separate added O may lie lower, and so may the charge −4, as two oxide ions. The first starts lay within about 3.5 Å of the chosen O, and were followed wherever they relaxed to. No dispersion correction was added, which would lower a molecule's energy in the film. Its turning and rattling are treated as harmonic vibrations, which is crude in a wide void. A hop moves the defect by over 1.5 Å, or changes which anions are bonded to each other. It keeps its charge all the way, and in r²SCAN has a barrier back of at least 0.15 eV. Ways on which the charge leaves for a band weren't aimed at, and don't count. A hop may only cross the void that it's in, and leaving that can take several times as much, so the lowest doesn't show how mobile it is. It starts beside its cell's widest void, so the barriers to leaving that are probably higher than those between narrower places. Only the triplet's moves to other voids were aimed at, and at most sites only to those in which the molecule has at least 1.6 of its spin. That shuts out narrow voids, and any where it shares its spin with the film's O. A way counts if it keeps 1.4 at every minimum, though it may have less at a saddle. Splitting, or bonding to the film's O as a singlet, may be easier. A hop's barrier is r²SCAN's highest saddle over the start, with no zero-point energy or correction for images. Where it has several, those within 0.1 eV of that one were tested too, and some lower ones, as where its prefactor is large. Its rate adds the waiting time over any of them that lengthens the wait by a quarter or more in some method. An untested one may still be the slowest. A rate is along that one way, and counts no time in any minimum but the start. A hop's end may fall further. A single hop may be undone, so these aren't the activation energies of diffusion. A hop is a site's lowest of its sort in r²SCAN, even where the defect would sooner ionise. A site has no value where none of that sort was converged, and may have none where its search suggests a lower one, so those that have one needn't be typical. Nor has it one in a method in which the hop is shallow, with a filled level at its start or a counted saddle over the conduction edge or within 0.3 eV of it. Of a site's hops that end with the same sort of bonds among anions, only the lowest counts, and none does where a lower way was left unjoined. At 14 sites of seven such defects in two compositions, r²SCAN's search was repeated with about twice the starts and paths. Two, of F and Cl in an O's place, found lower starts and hadn't ended. Of the others' 14 lowest barriers, eight stayed within 0.05 eV, and six fell, by 3 to 23%, so a lower hop is often missed. Converged again in cells four times as large, in r²SCAN at the lower cutoff, 13 barriers moved by 0.06 eV (root mean square; 4% of their mean), and one of them by about 20%. Another, which moves 26 atoms, didn't converge there. At the same structures, 94 r²SCAN barriers, none of them O₂'s, differed in VASP by 0.05 eV (root mean square; 4% of their mean), and the oxide ion's by 9%. Against the RPA at the same structures, 131 barriers of F, Cl, N₂ and the oxide ion differed by 8% in r²SCAN, 4% in HSE06, 5% in DD-PBE0 and 14% in HISS (root mean squares, over their mean of 1.3 eV). These defects' prefactors weren't tested, and nor was the harmonic approximation. We know of no measured barrier or rate that is surely this defect's, so these values are unchecked."], "members": [{"member": "cell 1, site 157", "note": "With electrons at the conduction edge, in some method it may sooner change its charge.", "r²SCAN": 1.13, "HSE06": 1.12, "DD-PBE0": 1.13, "HISS": 1.18, "HSE06, relaxed": 1.14}, {"member": "cell 2, site 86", "note": "With electrons at the conduction edge, in some method it may sooner change its charge.", "r²SCAN": 2.81, "HSE06": 3.04, "DD-PBE0": 3.05, "HISS": 3.1, "HSE06, relaxed": 3.0}, {"member": "cell 3, site 105", "note": "With electrons at the conduction edge, in some method it may sooner change its charge.", "r²SCAN": 1.71, "HSE06": 2.01, "DD-PBE0": 2.08, "HISS": 2.23}, {"member": "cell 6, site 125", "note": "With electrons at the conduction edge, in some method it may sooner change its charge.", "r²SCAN": 1.78, "HSE06": 1.95, "DD-PBE0": 1.97, "HISS": 2.02, "HSE06, relaxed": 1.91}, {"member": "cell 7, site 156", "note": "With electrons at the conduction edge, in some method it may sooner change its charge.", "r²SCAN": 2.11, "HSE06": 2.15, "DD-PBE0": 2.16, "HISS": 2.2, "HSE06, relaxed": 2.14}], "agreement": {"margin": 0.05, "all methods": {"on_each_member's_sign": {"agree": 5, "disagree": 0}, "on_each_pair's_order": {"agree": 8, "disagree": 1, "too_close_to_tell": 1}}, "HSE06 against r²SCAN": {"on_each_member's_sign": {"agree": 5, "disagree": 0}, "on_each_pair's_order": {"agree": 9, "disagree": 1}, "mean_difference": 0.146, "mean_absolute_difference_as_percent_of_the_mean_size": 7.9, "mean_absolute_difference_in_changes_between_members_as_percent_of_their_mean_size": 21.5}, "DD-PBE0 against r²SCAN": {"on_each_member's_sign": {"agree": 5, "disagree": 0}, "on_each_pair's_order": {"agree": 9, "disagree": 1}, "mean_difference": 0.17, "mean_absolute_difference_as_percent_of_the_mean_size": 8.9, "mean_absolute_difference_in_changes_between_members_as_percent_of_their_mean_size": 24.7}, "HISS against r²SCAN": {"on_each_member's_sign": {"agree": 5, "disagree": 0}, "on_each_pair's_order": {"agree": 8, "disagree": 1, "too_close_to_tell": 1}, "mean_difference": 0.238, "mean_absolute_difference_as_percent_of_the_mean_size": 12.5, "mean_absolute_difference_in_changes_between_members_as_percent_of_their_mean_size": 30.3}, "HSE06, relaxed against r²SCAN": {"on_each_member's_sign": {"agree": 4, "disagree": 0}, "on_each_pair's_order": {"agree": 6, "disagree": 0}, "mean_difference": 0.09, "mean_absolute_difference_as_percent_of_the_mean_size": 4.6, "mean_absolute_difference_in_changes_between_members_as_percent_of_their_mean_size": 11.9}}}, {"quantity": "the level (0/−2) from the conduction edge, in eV", "methods_and_checks": ["Plane-wave PAW DFT in our DFT code, in periodic amorphous cells of about 72 metal atoms that a learned potential quenched and r²SCAN relaxed. r²SCAN found the structures, and the hybrids are single points there. DD-PBE0 has 1/ε∞ of exact exchange, and HISS is a double range-separated hybrid. Each site is an O that was chosen beside its cell's widest void. \"HSE06, relaxed\" is no single point, but has each structure converged again in HSE06. At each charge DFT relaxed starting structures about the site. Where a first round of those gave a form of the wanted sort, with an even number of electrons, a learned potential proposed more. The lowest form of that sort was taken, which needn't be the lowest in the cell. Where hops were searched, it then settled, step by step, into any lower minimum that it reaches with its charge kept, either over less than 0.2 eV or, if that minimum is no hop away, by a way no higher than its lowest hop. The film wasn't annealed about it. The two added O stay bonded: as a molecule at 0, a superoxide at −1 and a peroxide at −2. Unlike other even forms, the molecule was relaxed with spin, as a triplet, and has to keep at least 1.4 of its spin of 2 on its own atoms. Two separate added O may lie lower, and so may the charge −4, as two oxide ions. The first starts lay within about 3.5 Å of the chosen O, and were followed wherever they relaxed to. No dispersion correction was added, which would lower a molecule's energy in the film. Its turning and rattling are treated as harmonic vibrations, which is crude in a wide void. A formation energy has the Fermi level at the same method's conduction edge, counts O from ½O₂ at rest, and has Kumagai and Oba's correction for a charge's images. A level (q/q′) is the Fermi level at which those charges' lowest forms tie. Unless they say otherwise, levels are counted from the same method's conduction edge in the perfect cell, with its atoms at rest, so a positive one is in the band. The valence edge is that cell's highest filled level, and a level under it means that the holes would rather be in the band. Two charges' forms may lie at different places, and what is calculated from both then includes the energy of that move. A site that has no such form, as one that traps nothing, has no value. At 30 sites of ten such defects in three compositions, r²SCAN's search was repeated with up to twice the starts and other random shakes. Of their 55 forms, 51 kept their energy within 0.05 eV. The other four differed by 0.3 to 0.5 eV (20 to 35% of r²SCAN's mean gap), two each way, so a search can miss a lower form. In cells four times as large, relaxed again in r²SCAN at the lower cutoff and with no new search, 55 formation energies moved by 0.13 eV, and 39 levels by 0.12 (root mean squares; both about 9% of that gap). Those of charged added O, of two holes and of two trapped electrons moved by up to 0.5. At the same structures, 16 r²SCAN levels differed in VASP by 0.04 eV, and 47 formation energies by 0.08 (root mean squares; 3 and 6% of that gap). From each method's conduction edge, 27 two-electron levels of added O, and of N, F or Cl in an O's place, lay on average 0.60 eV higher in r²SCAN than in the RPA with G₀W₀'s edge, and 0.42 higher in HSE06 (20 and 14% of G₀W₀'s gap). DD-PBE0's and HISS's differed from the RPA's by 2 and 4% of it (root mean squares). No energy or level of this defect in an amorphous film was compared with a measurement, so those and their trends with composition are unchecked. We found no sound measured energy of a peroxide of In, Ga or Zn. In crystals, the enthalpies of making Li₂O₂, SrO₂ and BaO₂ from their metals' oxides and O₂ were compared with measured ones, at 298 K and with r²SCAN's harmonic modes. HSE06's were too high by 0.29 eV for each added O (a root mean square; 49% of their size), which misses our bar of 0.2 eV, DD-PBE0's by 49%, HISS's by 41% and r²SCAN's by 27%. HSE06's changes between metals were off by 17% of the measured changes, within our bar of 50%. HSE06's gap of amorphous InGaZnO₄ is 21% under measured ones, and DD-PBE0's and HISS's are 8 to 9% over."], "members": [{"member": "cell 1, site 157", "r²SCAN": -0.81, "HSE06": -1.07, "DD-PBE0": -1.57, "HISS": -1.51, "HSE06, relaxed": -1.08}, {"member": "cell 2, site 86", "r²SCAN": -0.68, "HSE06": -0.89, "DD-PBE0": -1.39, "HISS": -1.34, "HSE06, relaxed": -0.92}, {"member": "cell 3, site 105", "r²SCAN": -0.5, "HSE06": -0.73, "DD-PBE0": -1.22, "HISS": -1.17, "HSE06, relaxed": -0.75}, {"member": "cell 4, site 177", "r²SCAN": -0.73, "HSE06": -0.93, "DD-PBE0": -1.41, "HISS": -1.32, "HSE06, relaxed": -0.95}, {"member": "cell 5, site 79", "r²SCAN": -0.73, "HSE06": -0.95, "DD-PBE0": -1.45, "HISS": -1.41, "HSE06, relaxed": -1.0}, {"member": "cell 6, site 125", "note": "Its charges' forms lie 2.8 Å apart.", "r²SCAN": -0.57, "HSE06": -0.71, "DD-PBE0": -1.19, "HISS": -1.06, "HSE06, relaxed": -0.75}, {"member": "cell 7, site 156", "note": "Its charges' forms lie 3.7 Å apart.", "r²SCAN": -0.56, "HSE06": -0.76, "DD-PBE0": -1.24, "HISS": -1.16, "HSE06, relaxed": -0.79}, {"member": "cell 8, site 178", "r²SCAN": -0.8, "HSE06": -1.03, "DD-PBE0": -1.53, "HISS": -1.44, "HSE06, relaxed": -1.08}], "agreement": {"margin": 0.05, "all methods": {"on_each_member's_sign": {"agree": 8, "disagree": 0}, "on_each_pair's_order": {"agree": 20, "disagree": 1, "too_close_to_tell": 7}}, "HSE06 against r²SCAN": {"on_each_member's_sign": {"agree": 8, "disagree": 0}, "on_each_pair's_order": {"agree": 21, "disagree": 0, "too_close_to_tell": 7}, "mean_difference": -0.211, "mean_absolute_difference_as_percent_of_the_mean_size": 31.4, "mean_absolute_difference_in_changes_between_members_as_percent_of_their_mean_size": 27.9}, "DD-PBE0 against r²SCAN": {"on_each_member's_sign": {"agree": 8, "disagree": 0}, "on_each_pair's_order": {"agree": 21, "disagree": 0, "too_close_to_tell": 7}, "mean_difference": -0.702, "mean_absolute_difference_as_percent_of_the_mean_size": 104.5, "mean_absolute_difference_in_changes_between_members_as_percent_of_their_mean_size": 34.9}, "HISS against r²SCAN": {"on_each_member's_sign": {"agree": 8, "disagree": 0}, "on_each_pair's_order": {"agree": 20, "disagree": 1, "too_close_to_tell": 7}, "mean_difference": -0.629, "mean_absolute_difference_as_percent_of_the_mean_size": 93.5, "mean_absolute_difference_in_changes_between_members_as_percent_of_their_mean_size": 55.1}, "HSE06, relaxed against r²SCAN": {"on_each_member's_sign": {"agree": 8, "disagree": 0}, "on_each_pair's_order": {"agree": 21, "disagree": 0, "too_close_to_tell": 7}, "mean_difference": -0.242, "mean_absolute_difference_as_percent_of_the_mean_size": 36.1, "mean_absolute_difference_in_changes_between_members_as_percent_of_their_mean_size": 27.7}}}, {"quantity": "the level (0/−1) from the conduction edge, in eV", "methods_and_checks": ["Plane-wave PAW DFT in our DFT code, in periodic amorphous cells of about 72 metal atoms that a learned potential quenched and r²SCAN relaxed. r²SCAN found the structures, and the hybrids are single points there. DD-PBE0 has 1/ε∞ of exact exchange, and HISS is a double range-separated hybrid. Each site is an O that was chosen beside its cell's widest void. \"HSE06, relaxed\" is no single point, but has each structure converged again in HSE06. At each charge DFT relaxed starting structures about the site. Where a first round of those gave a form of the wanted sort, with an even number of electrons, a learned potential proposed more. The lowest form of that sort was taken, which needn't be the lowest in the cell. Where hops were searched, it then settled, step by step, into any lower minimum that it reaches with its charge kept, either over less than 0.2 eV or, if that minimum is no hop away, by a way no higher than its lowest hop. The film wasn't annealed about it. The two added O stay bonded: as a molecule at 0, a superoxide at −1 and a peroxide at −2. Unlike other even forms, the molecule was relaxed with spin, as a triplet, and has to keep at least 1.4 of its spin of 2 on its own atoms. Two separate added O may lie lower, and so may the charge −4, as two oxide ions. The first starts lay within about 3.5 Å of the chosen O, and were followed wherever they relaxed to. No dispersion correction was added, which would lower a molecule's energy in the film. Its turning and rattling are treated as harmonic vibrations, which is crude in a wide void. A formation energy has the Fermi level at the same method's conduction edge, counts O from ½O₂ at rest, and has Kumagai and Oba's correction for a charge's images. A level (q/q′) is the Fermi level at which those charges' lowest forms tie. Unless they say otherwise, levels are counted from the same method's conduction edge in the perfect cell, with its atoms at rest, so a positive one is in the band. The valence edge is that cell's highest filled level, and a level under it means that the holes would rather be in the band. Two charges' forms may lie at different places, and what is calculated from both then includes the energy of that move. A site that has no such form, as one that traps nothing, has no value. At 30 sites of ten such defects in three compositions, r²SCAN's search was repeated with up to twice the starts and other random shakes. Of their 55 forms, 51 kept their energy within 0.05 eV. The other four differed by 0.3 to 0.5 eV (20 to 35% of r²SCAN's mean gap), two each way, so a search can miss a lower form. In cells four times as large, relaxed again in r²SCAN at the lower cutoff and with no new search, 55 formation energies moved by 0.13 eV, and 39 levels by 0.12 (root mean squares; both about 9% of that gap). Those of charged added O, of two holes and of two trapped electrons moved by up to 0.5. At the same structures, 16 r²SCAN levels differed in VASP by 0.04 eV, and 47 formation energies by 0.08 (root mean squares; 3 and 6% of that gap). From each method's conduction edge, 27 two-electron levels of added O, and of N, F or Cl in an O's place, lay on average 0.60 eV higher in r²SCAN than in the RPA with G₀W₀'s edge, and 0.42 higher in HSE06 (20 and 14% of G₀W₀'s gap). DD-PBE0's and HISS's differed from the RPA's by 2 and 4% of it (root mean squares). No energy or level of this defect in an amorphous film was compared with a measurement, so those and their trends with composition are unchecked. We found no sound measured energy of a peroxide of In, Ga or Zn. In crystals, the enthalpies of making Li₂O₂, SrO₂ and BaO₂ from their metals' oxides and O₂ were compared with measured ones, at 298 K and with r²SCAN's harmonic modes. HSE06's were too high by 0.29 eV for each added O (a root mean square; 49% of their size), which misses our bar of 0.2 eV, DD-PBE0's by 49%, HISS's by 41% and r²SCAN's by 27%. HSE06's changes between metals were off by 17% of the measured changes, within our bar of 50%. HSE06's gap of amorphous InGaZnO₄ is 21% under measured ones, and DD-PBE0's and HISS's are 8 to 9% over."], "members": [{"member": "cell 1, site 157", "r²SCAN": -1.09, "HSE06": -1.44, "DD-PBE0": -1.96, "HISS": -1.96, "HSE06, relaxed": -1.44}, {"member": "cell 2, site 86", "r²SCAN": -0.9, "HSE06": -1.07, "DD-PBE0": -1.56, "HISS": -1.47, "HSE06, relaxed": -1.1}, {"member": "cell 3, site 105", "r²SCAN": -0.61, "HSE06": -0.87, "DD-PBE0": -1.38, "HISS": -1.37, "HSE06, relaxed": -0.9}, {"member": "cell 4, site 177", "r²SCAN": -0.95, "HSE06": -1.19, "DD-PBE0": -1.69, "HISS": -1.66, "HSE06, relaxed": -1.22}, {"member": "cell 5, site 79", "r²SCAN": -0.97, "HSE06": -1.17, "DD-PBE0": -1.64, "HISS": -1.59, "HSE06, relaxed": -1.2}, {"member": "cell 6, site 125", "note": "Its charges' forms lie 2.1 Å apart.", "r²SCAN": -0.29, "HSE06": -0.49, "DD-PBE0": -0.98, "HISS": -0.93, "HSE06, relaxed": -0.52}, {"member": "cell 7, site 156", "note": "Its charges' forms lie 4.7 Å apart.", "r²SCAN": -0.71, "HSE06": -0.94, "DD-PBE0": -1.44, "HISS": -1.41, "HSE06, relaxed": -0.98}, {"member": "cell 8, site 178", "r²SCAN": -1.1, "HSE06": -1.39, "DD-PBE0": -1.89, "HISS": -1.83, "HSE06, relaxed": -1.42}], "agreement": {"margin": 0.05, "all methods": {"on_each_member's_sign": {"agree": 8, "disagree": 0}, "on_each_pair's_order": {"agree": 24, "disagree": 0, "too_close_to_tell": 4}}, "HSE06 against r²SCAN": {"on_each_member's_sign": {"agree": 8, "disagree": 0}, "on_each_pair's_order": {"agree": 25, "disagree": 0, "too_close_to_tell": 3}, "mean_difference": -0.242, "mean_absolute_difference_as_percent_of_the_mean_size": 29.3, "mean_absolute_difference_in_changes_between_members_as_percent_of_their_mean_size": 21.3}, "DD-PBE0 against r²SCAN": {"on_each_member's_sign": {"agree": 8, "disagree": 0}, "on_each_pair's_order": {"agree": 25, "disagree": 0, "too_close_to_tell": 3}, "mean_difference": -0.74, "mean_absolute_difference_as_percent_of_the_mean_size": 89.4, "mean_absolute_difference_in_changes_between_members_as_percent_of_their_mean_size": 26.1}, "HISS against r²SCAN": {"on_each_member's_sign": {"agree": 8, "disagree": 0}, "on_each_pair's_order": {"agree": 24, "disagree": 0, "too_close_to_tell": 4}, "mean_difference": -0.7, "mean_absolute_difference_as_percent_of_the_mean_size": 84.6, "mean_absolute_difference_in_changes_between_members_as_percent_of_their_mean_size": 34.6}, "HSE06, relaxed against r²SCAN": {"on_each_member's_sign": {"agree": 8, "disagree": 0}, "on_each_pair's_order": {"agree": 25, "disagree": 0, "too_close_to_tell": 3}, "mean_difference": -0.27, "mean_absolute_difference_as_percent_of_the_mean_size": 32.6, "mean_absolute_difference_in_changes_between_members_as_percent_of_their_mean_size": 18.9}}}, {"quantity": "the level (−1/−2) from the conduction edge, in eV", "methods_and_checks": ["Plane-wave PAW DFT in our DFT code, in periodic amorphous cells of about 72 metal atoms that a learned potential quenched and r²SCAN relaxed. r²SCAN found the structures, and the hybrids are single points there. DD-PBE0 has 1/ε∞ of exact exchange, and HISS is a double range-separated hybrid. Each site is an O that was chosen beside its cell's widest void. \"HSE06, relaxed\" is no single point, but has each structure converged again in HSE06. At each charge DFT relaxed starting structures about the site. Where a first round of those gave a form of the wanted sort, with an even number of electrons, a learned potential proposed more. The lowest form of that sort was taken, which needn't be the lowest in the cell. Where hops were searched, it then settled, step by step, into any lower minimum that it reaches with its charge kept, either over less than 0.2 eV or, if that minimum is no hop away, by a way no higher than its lowest hop. The film wasn't annealed about it. The two added O stay bonded: as a molecule at 0, a superoxide at −1 and a peroxide at −2. Unlike other even forms, the molecule was relaxed with spin, as a triplet, and has to keep at least 1.4 of its spin of 2 on its own atoms. Two separate added O may lie lower, and so may the charge −4, as two oxide ions. The first starts lay within about 3.5 Å of the chosen O, and were followed wherever they relaxed to. No dispersion correction was added, which would lower a molecule's energy in the film. Its turning and rattling are treated as harmonic vibrations, which is crude in a wide void. A formation energy has the Fermi level at the same method's conduction edge, counts O from ½O₂ at rest, and has Kumagai and Oba's correction for a charge's images. A level (q/q′) is the Fermi level at which those charges' lowest forms tie. Unless they say otherwise, levels are counted from the same method's conduction edge in the perfect cell, with its atoms at rest, so a positive one is in the band. The valence edge is that cell's highest filled level, and a level under it means that the holes would rather be in the band. Two charges' forms may lie at different places, and what is calculated from both then includes the energy of that move. A site that has no such form, as one that traps nothing, has no value. At 30 sites of ten such defects in three compositions, r²SCAN's search was repeated with up to twice the starts and other random shakes. Of their 55 forms, 51 kept their energy within 0.05 eV. The other four differed by 0.3 to 0.5 eV (20 to 35% of r²SCAN's mean gap), two each way, so a search can miss a lower form. In cells four times as large, relaxed again in r²SCAN at the lower cutoff and with no new search, 55 formation energies moved by 0.13 eV, and 39 levels by 0.12 (root mean squares; both about 9% of that gap). Those of charged added O, of two holes and of two trapped electrons moved by up to 0.5. At the same structures, 16 r²SCAN levels differed in VASP by 0.04 eV, and 47 formation energies by 0.08 (root mean squares; 3 and 6% of that gap). From each method's conduction edge, 27 two-electron levels of added O, and of N, F or Cl in an O's place, lay on average 0.60 eV higher in r²SCAN than in the RPA with G₀W₀'s edge, and 0.42 higher in HSE06 (20 and 14% of G₀W₀'s gap). DD-PBE0's and HISS's differed from the RPA's by 2 and 4% of it (root mean squares). No energy or level of this defect in an amorphous film was compared with a measurement, so those and their trends with composition are unchecked. We found no sound measured energy of a peroxide of In, Ga or Zn. In crystals, the enthalpies of making Li₂O₂, SrO₂ and BaO₂ from their metals' oxides and O₂ were compared with measured ones, at 298 K and with r²SCAN's harmonic modes. HSE06's were too high by 0.29 eV for each added O (a root mean square; 49% of their size), which misses our bar of 0.2 eV, DD-PBE0's by 49%, HISS's by 41% and r²SCAN's by 27%. HSE06's changes between metals were off by 17% of the measured changes, within our bar of 50%. HSE06's gap of amorphous InGaZnO₄ is 21% under measured ones, and DD-PBE0's and HISS's are 8 to 9% over."], "members": [{"member": "cell 1, site 157", "r²SCAN": -0.52, "HSE06": -0.7, "DD-PBE0": -1.18, "HISS": -1.07, "HSE06, relaxed": -0.73}, {"member": "cell 2, site 86", "r²SCAN": -0.46, "HSE06": -0.72, "DD-PBE0": -1.21, "HISS": -1.21, "HSE06, relaxed": -0.75}, {"member": "cell 3, site 105", "r²SCAN": -0.4, "HSE06": -0.58, "DD-PBE0": -1.06, "HISS": -0.97, "HSE06, relaxed": -0.61}, {"member": "cell 4, site 177", "r²SCAN": -0.51, "HSE06": -0.67, "DD-PBE0": -1.13, "HISS": -0.99, "HSE06, relaxed": -0.69}, {"member": "cell 5, site 79", "r²SCAN": -0.48, "HSE06": -0.74, "DD-PBE0": -1.26, "HISS": -1.23, "HSE06, relaxed": -0.79}, {"member": "cell 6, site 125", "r²SCAN": -0.86, "HSE06": -0.94, "DD-PBE0": -1.39, "HISS": -1.2, "HSE06, relaxed": -0.97}, {"member": "cell 7, site 156", "r²SCAN": -0.42, "HSE06": -0.57, "DD-PBE0": -1.05, "HISS": -0.92, "HSE06, relaxed": -0.6}, {"member": "cell 8, site 178", "r²SCAN": -0.51, "HSE06": -0.67, "DD-PBE0": -1.16, "HISS": -1.05, "HSE06, relaxed": -0.75}], "agreement": {"margin": 0.05, "all methods": {"on_each_member's_sign": {"agree": 8, "disagree": 0}, "on_each_pair's_order": {"agree": 13, "disagree": 1, "too_close_to_tell": 14}}, "HSE06 against r²SCAN": {"on_each_member's_sign": {"agree": 8, "disagree": 0}, "on_each_pair's_order": {"agree": 16, "disagree": 0, "too_close_to_tell": 12}, "mean_difference": -0.179, "mean_absolute_difference_as_percent_of_the_mean_size": 34.4, "mean_absolute_difference_in_changes_between_members_as_percent_of_their_mean_size": 48.5}, "DD-PBE0 against r²SCAN": {"on_each_member's_sign": {"agree": 8, "disagree": 0}, "on_each_pair's_order": {"agree": 16, "disagree": 0, "too_close_to_tell": 12}, "mean_difference": -0.66, "mean_absolute_difference_as_percent_of_the_mean_size": 126.9, "mean_absolute_difference_in_changes_between_members_as_percent_of_their_mean_size": 64.1}, "HISS against r²SCAN": {"on_each_member's_sign": {"agree": 8, "disagree": 0}, "on_each_pair's_order": {"agree": 13, "disagree": 1, "too_close_to_tell": 14}, "mean_difference": -0.56, "mean_absolute_difference_as_percent_of_the_mean_size": 107.7, "mean_absolute_difference_in_changes_between_members_as_percent_of_their_mean_size": 113.8}, "HSE06, relaxed against r²SCAN": {"on_each_member's_sign": {"agree": 8, "disagree": 0}, "on_each_pair's_order": {"agree": 16, "disagree": 0, "too_close_to_tell": 12}, "mean_difference": -0.216, "mean_absolute_difference_as_percent_of_the_mean_size": 41.6, "mean_absolute_difference_in_changes_between_members_as_percent_of_their_mean_size": 54.6}}}, {"quantity": "the correlation energy U, which is the second electron's level less the first's, in eV", "methods_and_checks": ["Plane-wave PAW DFT in our DFT code, in periodic amorphous cells of about 72 metal atoms that a learned potential quenched and r²SCAN relaxed. r²SCAN found the structures, and the hybrids are single points there. DD-PBE0 has 1/ε∞ of exact exchange, and HISS is a double range-separated hybrid. Each site is an O that was chosen beside its cell's widest void. \"HSE06, relaxed\" is no single point, but has each structure converged again in HSE06. At each charge DFT relaxed starting structures about the site. Where a first round of those gave a form of the wanted sort, with an even number of electrons, a learned potential proposed more. The lowest form of that sort was taken, which needn't be the lowest in the cell. Where hops were searched, it then settled, step by step, into any lower minimum that it reaches with its charge kept, either over less than 0.2 eV or, if that minimum is no hop away, by a way no higher than its lowest hop. The film wasn't annealed about it. The two added O stay bonded: as a molecule at 0, a superoxide at −1 and a peroxide at −2. Unlike other even forms, the molecule was relaxed with spin, as a triplet, and has to keep at least 1.4 of its spin of 2 on its own atoms. Two separate added O may lie lower, and so may the charge −4, as two oxide ions. The first starts lay within about 3.5 Å of the chosen O, and were followed wherever they relaxed to. No dispersion correction was added, which would lower a molecule's energy in the film. Its turning and rattling are treated as harmonic vibrations, which is crude in a wide void. A formation energy has the Fermi level at the same method's conduction edge, counts O from ½O₂ at rest, and has Kumagai and Oba's correction for a charge's images. A level (q/q′) is the Fermi level at which those charges' lowest forms tie. Unless they say otherwise, levels are counted from the same method's conduction edge in the perfect cell, with its atoms at rest, so a positive one is in the band. The valence edge is that cell's highest filled level, and a level under it means that the holes would rather be in the band. Two charges' forms may lie at different places, and what is calculated from both then includes the energy of that move. A site that has no such form, as one that traps nothing, has no value. At 30 sites of ten such defects in three compositions, r²SCAN's search was repeated with up to twice the starts and other random shakes. Of their 55 forms, 51 kept their energy within 0.05 eV. The other four differed by 0.3 to 0.5 eV (20 to 35% of r²SCAN's mean gap), two each way, so a search can miss a lower form. In cells four times as large, relaxed again in r²SCAN at the lower cutoff and with no new search, 55 formation energies moved by 0.13 eV, and 39 levels by 0.12 (root mean squares; both about 9% of that gap). Those of charged added O, of two holes and of two trapped electrons moved by up to 0.5. At the same structures, 16 r²SCAN levels differed in VASP by 0.04 eV, and 47 formation energies by 0.08 (root mean squares; 3 and 6% of that gap). From each method's conduction edge, 27 two-electron levels of added O, and of N, F or Cl in an O's place, lay on average 0.60 eV higher in r²SCAN than in the RPA with G₀W₀'s edge, and 0.42 higher in HSE06 (20 and 14% of G₀W₀'s gap). DD-PBE0's and HISS's differed from the RPA's by 2 and 4% of it (root mean squares). No energy or level of this defect in an amorphous film was compared with a measurement, so those and their trends with composition are unchecked. We found no sound measured energy of a peroxide of In, Ga or Zn. In crystals, the enthalpies of making Li₂O₂, SrO₂ and BaO₂ from their metals' oxides and O₂ were compared with measured ones, at 298 K and with r²SCAN's harmonic modes. HSE06's were too high by 0.29 eV for each added O (a root mean square; 49% of their size), which misses our bar of 0.2 eV, DD-PBE0's by 49%, HISS's by 41% and r²SCAN's by 27%. HSE06's changes between metals were off by 17% of the measured changes, within our bar of 50%. HSE06's gap of amorphous InGaZnO₄ is 21% under measured ones, and DD-PBE0's and HISS's are 8 to 9% over."], "members": [{"member": "cell 1, site 157", "r²SCAN": 0.57, "HSE06": 0.74, "DD-PBE0": 0.78, "HISS": 0.88, "HSE06, relaxed": 0.71}, {"member": "cell 2, site 86", "r²SCAN": 0.44, "HSE06": 0.36, "DD-PBE0": 0.34, "HISS": 0.26, "HSE06, relaxed": 0.35}, {"member": "cell 3, site 105", "r²SCAN": 0.21, "HSE06": 0.29, "DD-PBE0": 0.32, "HISS": 0.4, "HSE06, relaxed": 0.28}, {"member": "cell 4, site 177", "r²SCAN": 0.44, "HSE06": 0.52, "DD-PBE0": 0.56, "HISS": 0.68, "HSE06, relaxed": 0.52}, {"member": "cell 5, site 79", "r²SCAN": 0.5, "HSE06": 0.43, "DD-PBE0": 0.38, "HISS": 0.36, "HSE06, relaxed": 0.41}, {"member": "cell 6, site 125", "note": "Its charges' forms lie up to 2.8 Å apart.", "r²SCAN": -0.57, "HSE06": -0.45, "DD-PBE0": -0.41, "HISS": -0.27, "HSE06, relaxed": -0.45}, {"member": "cell 7, site 156", "note": "Its charges' forms lie up to 4.7 Å apart.", "r²SCAN": 0.3, "HSE06": 0.37, "DD-PBE0": 0.39, "HISS": 0.49, "HSE06, relaxed": 0.38}, {"member": "cell 8, site 178", "r²SCAN": 0.6, "HSE06": 0.72, "DD-PBE0": 0.72, "HISS": 0.77, "HSE06, relaxed": 0.67}], "agreement": {"margin": 0.05, "all methods": {"on_each_member's_sign": {"agree": 8, "disagree": 0}, "on_each_pair's_order": {"agree": 20, "disagree": 4, "too_close_to_tell": 4}}, "HSE06 against r²SCAN": {"on_each_member's_sign": {"agree": 8, "disagree": 0}, "on_each_pair's_order": {"agree": 24, "disagree": 1, "too_close_to_tell": 3}, "mean_difference": 0.0612, "mean_absolute_difference_as_percent_of_the_mean_size": 21.8, "mean_absolute_difference_in_changes_between_members_as_percent_of_their_mean_size": 26.9}, "DD-PBE0 against r²SCAN": {"on_each_member's_sign": {"agree": 8, "disagree": 0}, "on_each_pair's_order": {"agree": 21, "disagree": 1, "too_close_to_tell": 6}, "mean_difference": 0.0738, "mean_absolute_difference_as_percent_of_the_mean_size": 28.4, "mean_absolute_difference_in_changes_between_members_as_percent_of_their_mean_size": 35.0}, "HISS against r²SCAN": {"on_each_member's_sign": {"agree": 8, "disagree": 0}, "on_each_pair's_order": {"agree": 21, "disagree": 4, "too_close_to_tell": 3}, "mean_difference": 0.135, "mean_absolute_difference_as_percent_of_the_mean_size": 47.4, "mean_absolute_difference_in_changes_between_members_as_percent_of_their_mean_size": 55.1}, "HSE06, relaxed against r²SCAN": {"on_each_member's_sign": {"agree": 8, "disagree": 0}, "on_each_pair's_order": {"agree": 23, "disagree": 1, "too_close_to_tell": 4}, "mean_difference": 0.0475, "mean_absolute_difference_as_percent_of_the_mean_size": 20.4, "mean_absolute_difference_in_changes_between_members_as_percent_of_their_mean_size": 25.5}}}, {"quantity": "the formation energy at charge 0, in eV", "methods_and_checks": ["Plane-wave PAW DFT in our DFT code, in periodic amorphous cells of about 72 metal atoms that a learned potential quenched and r²SCAN relaxed. r²SCAN found the structures, and the hybrids are single points there. DD-PBE0 has 1/ε∞ of exact exchange, and HISS is a double range-separated hybrid. Each site is an O that was chosen beside its cell's widest void. \"HSE06, relaxed\" is no single point, but has each structure converged again in HSE06. At each charge DFT relaxed starting structures about the site. Where a first round of those gave a form of the wanted sort, with an even number of electrons, a learned potential proposed more. The lowest form of that sort was taken, which needn't be the lowest in the cell. Where hops were searched, it then settled, step by step, into any lower minimum that it reaches with its charge kept, either over less than 0.2 eV or, if that minimum is no hop away, by a way no higher than its lowest hop. The film wasn't annealed about it. The two added O stay bonded: as a molecule at 0, a superoxide at −1 and a peroxide at −2. Unlike other even forms, the molecule was relaxed with spin, as a triplet, and has to keep at least 1.4 of its spin of 2 on its own atoms. Two separate added O may lie lower, and so may the charge −4, as two oxide ions. The first starts lay within about 3.5 Å of the chosen O, and were followed wherever they relaxed to. No dispersion correction was added, which would lower a molecule's energy in the film. Its turning and rattling are treated as harmonic vibrations, which is crude in a wide void. A formation energy has the Fermi level at the same method's conduction edge, counts O from ½O₂ at rest, and has Kumagai and Oba's correction for a charge's images. A level (q/q′) is the Fermi level at which those charges' lowest forms tie. Unless they say otherwise, levels are counted from the same method's conduction edge in the perfect cell, with its atoms at rest, so a positive one is in the band. The valence edge is that cell's highest filled level, and a level under it means that the holes would rather be in the band. Two charges' forms may lie at different places, and what is calculated from both then includes the energy of that move. A site that has no such form, as one that traps nothing, has no value. At 30 sites of ten such defects in three compositions, r²SCAN's search was repeated with up to twice the starts and other random shakes. Of their 55 forms, 51 kept their energy within 0.05 eV. The other four differed by 0.3 to 0.5 eV (20 to 35% of r²SCAN's mean gap), two each way, so a search can miss a lower form. In cells four times as large, relaxed again in r²SCAN at the lower cutoff and with no new search, 55 formation energies moved by 0.13 eV, and 39 levels by 0.12 (root mean squares; both about 9% of that gap). Those of charged added O, of two holes and of two trapped electrons moved by up to 0.5. At the same structures, 16 r²SCAN levels differed in VASP by 0.04 eV, and 47 formation energies by 0.08 (root mean squares; 3 and 6% of that gap). From each method's conduction edge, 27 two-electron levels of added O, and of N, F or Cl in an O's place, lay on average 0.60 eV higher in r²SCAN than in the RPA with G₀W₀'s edge, and 0.42 higher in HSE06 (20 and 14% of G₀W₀'s gap). DD-PBE0's and HISS's differed from the RPA's by 2 and 4% of it (root mean squares). No energy or level of this defect in an amorphous film was compared with a measurement, so those and their trends with composition are unchecked. We found no sound measured energy of a peroxide of In, Ga or Zn. In crystals, the enthalpies of making Li₂O₂, SrO₂ and BaO₂ from their metals' oxides and O₂ were compared with measured ones, at 298 K and with r²SCAN's harmonic modes. HSE06's were too high by 0.29 eV for each added O (a root mean square; 49% of their size), which misses our bar of 0.2 eV, DD-PBE0's by 49%, HISS's by 41% and r²SCAN's by 27%. HSE06's changes between metals were off by 17% of the measured changes, within our bar of 50%. HSE06's gap of amorphous InGaZnO₄ is 21% under measured ones, and DD-PBE0's and HISS's are 8 to 9% over."], "members": [{"member": "cell 1, site 157", "r²SCAN": 0.71, "HSE06": 1.22, "DD-PBE0": 1.2, "HISS": 1.15, "HSE06, relaxed": 1.19}, {"member": "cell 2, site 86", "r²SCAN": 0.56, "HSE06": 0.93, "DD-PBE0": 0.88, "HISS": 0.78, "HSE06, relaxed": 0.92}, {"member": "cell 3, site 105", "r²SCAN": 0.74, "HSE06": 1.16, "DD-PBE0": 1.13, "HISS": 1.1, "HSE06, relaxed": 1.15}, {"member": "cell 4, site 177", "r²SCAN": 0.18, "HSE06": 0.63, "DD-PBE0": 0.64, "HISS": 0.63, "HSE06, relaxed": 0.63}, {"member": "cell 5, site 79", "r²SCAN": 1.1, "HSE06": 1.51, "DD-PBE0": 1.44, "HISS": 1.38, "HSE06, relaxed": 1.49}, {"member": "cell 6, site 125", "r²SCAN": 0.31, "HSE06": 0.69, "DD-PBE0": 0.67, "HISS": 0.64, "HSE06, relaxed": 0.69}, {"member": "cell 7, site 156", "r²SCAN": 0.78, "HSE06": 1.22, "DD-PBE0": 1.2, "HISS": 1.16, "HSE06, relaxed": 1.22}, {"member": "cell 8, site 178", "r²SCAN": 0.74, "HSE06": 1.23, "DD-PBE0": 1.21, "HISS": 1.15, "HSE06, relaxed": 1.22}], "agreement": {"margin": 0.05, "all methods": {"on_each_member's_sign": {"agree": 8, "disagree": 0}, "on_each_pair's_order": {"agree": 21, "disagree": 0, "too_close_to_tell": 7}}, "HSE06 against r²SCAN": {"on_each_member's_sign": {"agree": 8, "disagree": 0}, "on_each_pair's_order": {"agree": 22, "disagree": 0, "too_close_to_tell": 6}, "mean_difference": 0.434, "mean_absolute_difference_as_percent_of_the_mean_size": 67.8, "mean_absolute_difference_in_changes_between_members_as_percent_of_their_mean_size": 17.8}, "DD-PBE0 against r²SCAN": {"on_each_member's_sign": {"agree": 8, "disagree": 0}, "on_each_pair's_order": {"agree": 21, "disagree": 0, "too_close_to_tell": 7}, "mean_difference": 0.406, "mean_absolute_difference_as_percent_of_the_mean_size": 63.5, "mean_absolute_difference_in_changes_between_members_as_percent_of_their_mean_size": 23.2}, "HISS against r²SCAN": {"on_each_member's_sign": {"agree": 8, "disagree": 0}, "on_each_pair's_order": {"agree": 21, "disagree": 0, "too_close_to_tell": 7}, "mean_difference": 0.359, "mean_absolute_difference_as_percent_of_the_mean_size": 56.1, "mean_absolute_difference_in_changes_between_members_as_percent_of_their_mean_size": 28.5}, "HSE06, relaxed against r²SCAN": {"on_each_member's_sign": {"agree": 8, "disagree": 0}, "on_each_pair's_order": {"agree": 22, "disagree": 0, "too_close_to_tell": 6}, "mean_difference": 0.424, "mean_absolute_difference_as_percent_of_the_mean_size": 66.2, "mean_absolute_difference_in_changes_between_members_as_percent_of_their_mean_size": 16.6}}}, {"quantity": "the formation energy at charge −1, in eV", "methods_and_checks": ["Plane-wave PAW DFT in our DFT code, in periodic amorphous cells of about 72 metal atoms that a learned potential quenched and r²SCAN relaxed. r²SCAN found the structures, and the hybrids are single points there. DD-PBE0 has 1/ε∞ of exact exchange, and HISS is a double range-separated hybrid. Each site is an O that was chosen beside its cell's widest void. \"HSE06, relaxed\" is no single point, but has each structure converged again in HSE06. At each charge DFT relaxed starting structures about the site. Where a first round of those gave a form of the wanted sort, with an even number of electrons, a learned potential proposed more. The lowest form of that sort was taken, which needn't be the lowest in the cell. Where hops were searched, it then settled, step by step, into any lower minimum that it reaches with its charge kept, either over less than 0.2 eV or, if that minimum is no hop away, by a way no higher than its lowest hop. The film wasn't annealed about it. The two added O stay bonded: as a molecule at 0, a superoxide at −1 and a peroxide at −2. Unlike other even forms, the molecule was relaxed with spin, as a triplet, and has to keep at least 1.4 of its spin of 2 on its own atoms. Two separate added O may lie lower, and so may the charge −4, as two oxide ions. The first starts lay within about 3.5 Å of the chosen O, and were followed wherever they relaxed to. No dispersion correction was added, which would lower a molecule's energy in the film. Its turning and rattling are treated as harmonic vibrations, which is crude in a wide void. A formation energy has the Fermi level at the same method's conduction edge, counts O from ½O₂ at rest, and has Kumagai and Oba's correction for a charge's images. A level (q/q′) is the Fermi level at which those charges' lowest forms tie. Unless they say otherwise, levels are counted from the same method's conduction edge in the perfect cell, with its atoms at rest, so a positive one is in the band. The valence edge is that cell's highest filled level, and a level under it means that the holes would rather be in the band. Two charges' forms may lie at different places, and what is calculated from both then includes the energy of that move. A site that has no such form, as one that traps nothing, has no value. At 30 sites of ten such defects in three compositions, r²SCAN's search was repeated with up to twice the starts and other random shakes. Of their 55 forms, 51 kept their energy within 0.05 eV. The other four differed by 0.3 to 0.5 eV (20 to 35% of r²SCAN's mean gap), two each way, so a search can miss a lower form. In cells four times as large, relaxed again in r²SCAN at the lower cutoff and with no new search, 55 formation energies moved by 0.13 eV, and 39 levels by 0.12 (root mean squares; both about 9% of that gap). Those of charged added O, of two holes and of two trapped electrons moved by up to 0.5. At the same structures, 16 r²SCAN levels differed in VASP by 0.04 eV, and 47 formation energies by 0.08 (root mean squares; 3 and 6% of that gap). From each method's conduction edge, 27 two-electron levels of added O, and of N, F or Cl in an O's place, lay on average 0.60 eV higher in r²SCAN than in the RPA with G₀W₀'s edge, and 0.42 higher in HSE06 (20 and 14% of G₀W₀'s gap). DD-PBE0's and HISS's differed from the RPA's by 2 and 4% of it (root mean squares). No energy or level of this defect in an amorphous film was compared with a measurement, so those and their trends with composition are unchecked. We found no sound measured energy of a peroxide of In, Ga or Zn. In crystals, the enthalpies of making Li₂O₂, SrO₂ and BaO₂ from their metals' oxides and O₂ were compared with measured ones, at 298 K and with r²SCAN's harmonic modes. HSE06's were too high by 0.29 eV for each added O (a root mean square; 49% of their size), which misses our bar of 0.2 eV, DD-PBE0's by 49%, HISS's by 41% and r²SCAN's by 27%. HSE06's changes between metals were off by 17% of the measured changes, within our bar of 50%. HSE06's gap of amorphous InGaZnO₄ is 21% under measured ones, and DD-PBE0's and HISS's are 8 to 9% over."], "members": [{"member": "cell 1, site 157", "r²SCAN": -0.38, "HSE06": -0.21, "DD-PBE0": -0.76, "HISS": -0.81, "HSE06, relaxed": -0.25}, {"member": "cell 2, site 86", "r²SCAN": -0.34, "HSE06": -0.15, "DD-PBE0": -0.68, "HISS": -0.69, "HSE06, relaxed": -0.18}, {"member": "cell 3, site 105", "r²SCAN": 0.14, "HSE06": 0.29, "DD-PBE0": -0.25, "HISS": -0.27, "HSE06, relaxed": 0.25}, {"member": "cell 4, site 177", "r²SCAN": -0.77, "HSE06": -0.56, "DD-PBE0": -1.05, "HISS": -1.03, "HSE06, relaxed": -0.59}, {"member": "cell 5, site 79", "r²SCAN": 0.12, "HSE06": 0.34, "DD-PBE0": -0.19, "HISS": -0.21, "HSE06, relaxed": 0.29}, {"member": "cell 6, site 125", "r²SCAN": 0.03, "HSE06": 0.2, "DD-PBE0": -0.31, "HISS": -0.28, "HSE06, relaxed": 0.17}, {"member": "cell 7, site 156", "r²SCAN": 0.07, "HSE06": 0.28, "DD-PBE0": -0.24, "HISS": -0.25, "HSE06, relaxed": 0.23}, {"member": "cell 8, site 178", "r²SCAN": -0.36, "HSE06": -0.16, "DD-PBE0": -0.68, "HISS": -0.67, "HSE06, relaxed": -0.2}], "agreement": {"margin": 0.05, "all methods": {"on_each_member's_sign": {"agree": 4, "disagree": 4}, "on_each_pair's_order": {"agree": 20, "disagree": 0, "too_close_to_tell": 8}}, "HSE06 against r²SCAN": {"on_each_member's_sign": {"agree": 7, "disagree": 0, "too_close_to_tell": 1}, "on_each_pair's_order": {"agree": 21, "disagree": 0, "too_close_to_tell": 7}, "mean_difference": 0.19, "mean_absolute_difference_as_percent_of_the_mean_size": 68.8, "mean_absolute_difference_in_changes_between_members_as_percent_of_their_mean_size": 7.8}, "DD-PBE0 against r²SCAN": {"on_each_member's_sign": {"agree": 4, "disagree": 3, "too_close_to_tell": 1}, "on_each_pair's_order": {"agree": 21, "disagree": 0, "too_close_to_tell": 7}, "mean_difference": -0.334, "mean_absolute_difference_as_percent_of_the_mean_size": 120.8, "mean_absolute_difference_in_changes_between_members_as_percent_of_their_mean_size": 11.7}, "HISS against r²SCAN": {"on_each_member's_sign": {"agree": 4, "disagree": 3, "too_close_to_tell": 1}, "on_each_pair's_order": {"agree": 20, "disagree": 0, "too_close_to_tell": 8}, "mean_difference": -0.34, "mean_absolute_difference_as_percent_of_the_mean_size": 123.1, "mean_absolute_difference_in_changes_between_members_as_percent_of_their_mean_size": 17.3}, "HSE06, relaxed against r²SCAN": {"on_each_member's_sign": {"agree": 7, "disagree": 0, "too_close_to_tell": 1}, "on_each_pair's_order": {"agree": 21, "disagree": 0, "too_close_to_tell": 7}, "mean_difference": 0.151, "mean_absolute_difference_as_percent_of_the_mean_size": 54.8, "mean_absolute_difference_in_changes_between_members_as_percent_of_their_mean_size": 7.1}}}, {"quantity": "the formation energy at charge −2, in eV", "methods_and_checks": ["Plane-wave PAW DFT in our DFT code, in periodic amorphous cells of about 72 metal atoms that a learned potential quenched and r²SCAN relaxed. r²SCAN found the structures, and the hybrids are single points there. DD-PBE0 has 1/ε∞ of exact exchange, and HISS is a double range-separated hybrid. Each site is an O that was chosen beside its cell's widest void. \"HSE06, relaxed\" is no single point, but has each structure converged again in HSE06. At each charge DFT relaxed starting structures about the site. Where a first round of those gave a form of the wanted sort, with an even number of electrons, a learned potential proposed more. The lowest form of that sort was taken, which needn't be the lowest in the cell. Where hops were searched, it then settled, step by step, into any lower minimum that it reaches with its charge kept, either over less than 0.2 eV or, if that minimum is no hop away, by a way no higher than its lowest hop. The film wasn't annealed about it. The two added O stay bonded: as a molecule at 0, a superoxide at −1 and a peroxide at −2. Unlike other even forms, the molecule was relaxed with spin, as a triplet, and has to keep at least 1.4 of its spin of 2 on its own atoms. Two separate added O may lie lower, and so may the charge −4, as two oxide ions. The first starts lay within about 3.5 Å of the chosen O, and were followed wherever they relaxed to. No dispersion correction was added, which would lower a molecule's energy in the film. Its turning and rattling are treated as harmonic vibrations, which is crude in a wide void. A formation energy has the Fermi level at the same method's conduction edge, counts O from ½O₂ at rest, and has Kumagai and Oba's correction for a charge's images. A level (q/q′) is the Fermi level at which those charges' lowest forms tie. Unless they say otherwise, levels are counted from the same method's conduction edge in the perfect cell, with its atoms at rest, so a positive one is in the band. The valence edge is that cell's highest filled level, and a level under it means that the holes would rather be in the band. Two charges' forms may lie at different places, and what is calculated from both then includes the energy of that move. A site that has no such form, as one that traps nothing, has no value. At 30 sites of ten such defects in three compositions, r²SCAN's search was repeated with up to twice the starts and other random shakes. Of their 55 forms, 51 kept their energy within 0.05 eV. The other four differed by 0.3 to 0.5 eV (20 to 35% of r²SCAN's mean gap), two each way, so a search can miss a lower form. In cells four times as large, relaxed again in r²SCAN at the lower cutoff and with no new search, 55 formation energies moved by 0.13 eV, and 39 levels by 0.12 (root mean squares; both about 9% of that gap). Those of charged added O, of two holes and of two trapped electrons moved by up to 0.5. At the same structures, 16 r²SCAN levels differed in VASP by 0.04 eV, and 47 formation energies by 0.08 (root mean squares; 3 and 6% of that gap). From each method's conduction edge, 27 two-electron levels of added O, and of N, F or Cl in an O's place, lay on average 0.60 eV higher in r²SCAN than in the RPA with G₀W₀'s edge, and 0.42 higher in HSE06 (20 and 14% of G₀W₀'s gap). DD-PBE0's and HISS's differed from the RPA's by 2 and 4% of it (root mean squares). No energy or level of this defect in an amorphous film was compared with a measurement, so those and their trends with composition are unchecked. We found no sound measured energy of a peroxide of In, Ga or Zn. In crystals, the enthalpies of making Li₂O₂, SrO₂ and BaO₂ from their metals' oxides and O₂ were compared with measured ones, at 298 K and with r²SCAN's harmonic modes. HSE06's were too high by 0.29 eV for each added O (a root mean square; 49% of their size), which misses our bar of 0.2 eV, DD-PBE0's by 49%, HISS's by 41% and r²SCAN's by 27%. HSE06's changes between metals were off by 17% of the measured changes, within our bar of 50%. HSE06's gap of amorphous InGaZnO₄ is 21% under measured ones, and DD-PBE0's and HISS's are 8 to 9% over."], "members": [{"member": "cell 1, site 157", "r²SCAN": -0.91, "HSE06": -0.92, "DD-PBE0": -1.94, "HISS": -1.88, "HSE06, relaxed": -0.98}, {"member": "cell 2, site 86", "r²SCAN": -0.8, "HSE06": -0.86, "DD-PBE0": -1.9, "HISS": -1.9, "HSE06, relaxed": -0.93}, {"member": "cell 3, site 105", "r²SCAN": -0.26, "HSE06": -0.29, "DD-PBE0": -1.31, "HISS": -1.24, "HSE06, relaxed": -0.36}, {"member": "cell 4, site 177", "r²SCAN": -1.27, "HSE06": -1.22, "DD-PBE0": -2.18, "HISS": -2.02, "HSE06, relaxed": -1.28}, {"member": "cell 5, site 79", "r²SCAN": -0.36, "HSE06": -0.4, "DD-PBE0": -1.45, "HISS": -1.44, "HSE06, relaxed": -0.5}, {"member": "cell 6, site 125", "r²SCAN": -0.83, "HSE06": -0.74, "DD-PBE0": -1.7, "HISS": -1.48, "HSE06, relaxed": -0.81}, {"member": "cell 7, site 156", "r²SCAN": -0.35, "HSE06": -0.29, "DD-PBE0": -1.28, "HISS": -1.17, "HSE06, relaxed": -0.37}, {"member": "cell 8, site 178", "r²SCAN": -0.87, "HSE06": -0.83, "DD-PBE0": -1.84, "HISS": -1.72, "HSE06, relaxed": -0.95}], "agreement": {"margin": 0.05, "all methods": {"on_each_member's_sign": {"agree": 8, "disagree": 0}, "on_each_pair's_order": {"agree": 20, "disagree": 2, "too_close_to_tell": 6}}, "HSE06 against r²SCAN": {"on_each_member's_sign": {"agree": 8, "disagree": 0}, "on_each_pair's_order": {"agree": 22, "disagree": 0, "too_close_to_tell": 6}, "mean_difference": 0.0125, "mean_absolute_difference_as_percent_of_the_mean_size": 6.7, "mean_absolute_difference_in_changes_between_members_as_percent_of_their_mean_size": 16.1}, "DD-PBE0 against r²SCAN": {"on_each_member's_sign": {"agree": 8, "disagree": 0}, "on_each_pair's_order": {"agree": 21, "disagree": 1, "too_close_to_tell": 6}, "mean_difference": -0.994, "mean_absolute_difference_as_percent_of_the_mean_size": 140.7, "mean_absolute_difference_in_changes_between_members_as_percent_of_their_mean_size": 25.6}, "HISS against r²SCAN": {"on_each_member's_sign": {"agree": 8, "disagree": 0}, "on_each_pair's_order": {"agree": 20, "disagree": 2, "too_close_to_tell": 6}, "mean_difference": -0.9, "mean_absolute_difference_as_percent_of_the_mean_size": 127.4, "mean_absolute_difference_in_changes_between_members_as_percent_of_their_mean_size": 47.2}, "HSE06, relaxed against r²SCAN": {"on_each_member's_sign": {"agree": 8, "disagree": 0}, "on_each_pair's_order": {"agree": 21, "disagree": 0, "too_close_to_tell": 7}, "mean_difference": -0.0663, "mean_absolute_difference_as_percent_of_the_mean_size": 10.1, "mean_absolute_difference_in_changes_between_members_as_percent_of_their_mean_size": 17.2}}}]}